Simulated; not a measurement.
{"formula": "Na2NiH6", "space_group": "Fm-3m", "property": "spin–orbit splittings at the band edges", "method": {"name": "r²SCAN with spin–orbit coupling", "program": "dft", "known_error": "In our tests on 11 semiconductors with no atom heavier than tellurium, r²SCAN's split-off energies were typically 5% under the measured ones (in Carrier and Wei, arXiv:cond-mat/0403409), while its gaps are usually too narrow, and its spin splittings have had only one test against measurement (Sakano et al., arXiv:1205.3005)."}, "notes": ["The bands, and so the gap, were made self-consistent with spin–orbit coupling, with no atom moved.", "The crystal has an inversion, which with time reversal keeps every level twofold, so no band's spins are split.", "Coordinates of k are in the reciprocal axes of the conventional cell.", "The remaining notes are on the crystal's structure and ground state.", "The gap in r²SCAN is typically 20 to 30% too narrow, by our tests."], "structure": {"cell": {"a": 7.034}, "sites": [["Na", "8c", 0.25, 0.25, 0.25], ["Ni", "4a", 0, 0, 0], ["H", "24e", 0.2118, 0, 0]], "relaxed_in": "r²SCAN", "starting_structure": "a calculated one from the Alexandria database"}, "values": {"r²SCAN_gap_without_the_coupling_eV": 3.43, "r²SCAN_gap_with_the_coupling_eV": 3.43, "valence_top_at": "near k = (0.39, 0.39, 0)", "conduction_bottom_at": "X", "valence_spin_splitting_meV": 0, "valence_spin_splitting_coefficient_α_eV_Å": 0, "conduction_spin_splitting_meV": 0, "conduction_spin_splitting_coefficient_α_eV_Å": 0}, "ground_state": {"method": "r²SCAN", "program": "dft", "energy_above_hull_meV_per_atom": 0, "magnetic_order": "none"}, "notes_on_the_results": {"notes": ["Without the coupling, neither edge is a threefold level that lies clear of the other bands, so no split-off energy is given."]}, "run_times": {"this_property": ["r²SCAN+SOC single point with band energies (9 atoms, 5×5×5 k-mesh, with a search for the band edges): 15 s on 16 vCPUs (AMD EPYC)."]}}